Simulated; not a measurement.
{"formula": "Co23B6", "space_group": "Fm-3m", "property": "magnetocrystalline anisotropy and orbital moments", "method": {"name": "r²SCAN with spin–orbit coupling, by second variation with a local stand-in for r²SCAN's exchange–correlation kernel in the spins' response", "program": "dft", "known_error": "We haven't tested its orbital moments against measurements."}, "notes": ["Orbital moments are means over a site's atoms, within atomic spheres, in second variation, and positive where parallel to the atom's spin.", "The finest k-mesh has 125 points, with 156 empty bands and a smearing of 0.1 eV.", "An element's sites are numbered as they come in the structure.", "The remaining notes are on the crystal's structure and ground state.", "r²SCAN puts the magnetic metals Cr, Fe and Co too low in energy beside many of their compounds, so one that has been made can seem unstable, most of all where that element is among its competing phases.", "r²SCAN can give a metal moments that are too large, or that the real one lacks, and can choose the wrong order."], "structure": {"cell": {"a": 10.373}, "sites": [["Co", "4a", 0, 0, 0], ["Co", "8c", 0.25, 0.25, 0.25], ["Co", "32f", 0.3798, 0.3798, 0.3798], ["Co", "48h", 0, 0.1706, 0.1706], ["B", "24e", 0.2759, 0, 0]], "relaxed_in": "r²SCAN", "starting_structure": "a measured one from the Crystallography Open Database"}, "values": {"anisotropy_constant_MJ_per_m3": null, "spin_magnetisation_T": 1.48, "orbital_moments_μB": {"spins along a": {"Co1": 0.082, "Co2": 0.071, "Co3": 0.055, "Co4": 0.067}}}, "ground_state": {"method": "r²SCAN", "program": "dft", "energy_above_hull_meV_per_atom": 34, "magnetic_order": "ferromagnetic"}, "notes_on_the_results": {"notes": ["Spin–orbit coupling is added to the collinear state by second variation. In r²SCAN the spin moments within atomic spheres are Co1 2.10, Co2 2.24, Co3 1.40, Co4 1.67, B −0.10 μB.", "The crystal and its order are cubic, so to second order in the coupling no direction is favoured. The fourth-order constant that is left isn't calculated. In a metal it is usually some hundredths of a MJ/m³, but can be much more where an atom has a large orbital moment."]}, "run_times": {"this_property": ["r²SCAN single point with force-theorem magnetic anisotropy (29 atoms, 5×5×5 k-mesh, spin-polarised): 39 s on 16 vCPUs (AMD EPYC)."]}}